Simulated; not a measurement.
{"formula": "LiBeF3", "space_group": "C2/c", "property": "band gap", "method": {"name": "HSE06, without phonons or spin–orbit coupling, but for the values that name the coupling", "program": "dft"}, "notes": ["Coordinates of k are in the reciprocal axes of the conventional cell."], "caution": "The crystal's structure or ground state is in some doubt; see the notes after the results.", "values": {"band_gap_eV": 10.71, "gap_type": "indirect", "valence_top_at": "zone-boundary point k = (1, 0, 0)", "conduction_bottom_at": "Γ", "least_direct_gap_eV": 10.78, "least_direct_gap_at": "Γ", "band_gap_with_spin_orbit_eV": 10.71}, "structure": {"cell": {"a": 9.14, "b": 8.508, "c": 4.825, "beta": 104.59}, "sites": [["Li", "4e", 0, 0.0997, 0.25], ["Li", "4e", 0, 0.7426, 0.25], ["Be", "8f", 0.2016, 0.4111, 0.2763], ["F", "8f", 0.1242, 0.0919, 0.6423], ["F", "8f", 0.1237, 0.2648, 0.1327], ["F", "8f", 0.1489, 0.4468, 0.5596]], "relaxed_in": "r²SCAN", "starting_structure": "a calculated one from the Alexandria database"}, "ground_state": {"method": "r²SCAN", "program": "dft", "energy_above_hull_meV_per_atom": 0, "band_gap_eV": 9.25, "magnetic_order": "none"}, "notes_on_the_results": {"notes": ["Spin–orbit coupling doesn't change the gap in r²SCAN on this structure, and so is taken not to change HSE06's.", "The remaining notes are on the crystal's structure and ground state.", "The crystal's relaxation moved far from the starting structure."], "on_the_method": {"known_error": "In our tests on 19 halides to which it gave over 6 eV, HSE06 was 2 eV narrower than the measured gap on average."}}, "run_times": {"this_property": ["HSE06 single point with band energies (20 atoms, 36 k-points, bands at 4 k-points): 12 s on 16 vCPUs (Intel Xeon).", "r²SCAN+SOC single point with band energies (20 atoms, 48 k-points, with a search for the band edges over many further k-points): 9 s on 16 vCPUs (Intel Xeon).", "Together these used 5.6 vCPU-minutes.", "Of these, the runs added for a study of the band edges with spin–orbit coupling (methods run: r²SCAN+SOC) used 2.4 vCPU-minutes.", "A calculation may also rest on runs that weren't added for it."]}}